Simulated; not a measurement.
{"formula": "SrMnAl3", "space_group": "Pm-3m", "property": "plasma frequency and Fermi velocity", "method": {"name": "r²SCAN", "program": "The DFT code and BoltzTraP2 26.3.1", "known_error": "In our tests on 28 metals, its plasma frequencies missed the measured ones by 13% in the median and were mostly too high, most of all in the magnets Fe and FeSn, at 1.7 and 2.6 times the measured."}, "notes": ["BoltzTraP2 interpolated the bands from 560 irreducible k-points. The sums over the Fermi surface are at 300 K, without spin–orbit coupling. The plasma frequency is Drude's, unscreened. All electrons are taken to have one mean free path λ, which isn't calculated. Correlations that make electrons heavier are left out.", "These are the figures of the magnetic order that is given, and can change much with that order.", "The remaining notes are on the crystal's structure and ground state.", "r²SCAN can give a metal moments that are too large, or that the real one lacks, and can choose the wrong order."], "caution": "Some of these results are doubtful; see the notes after them.", "structure": {"cell": {"a": 4.726}, "sites": [["Sr", "1a", 0, 0, 0], ["Mn", "1b", 0.5, 0.5, 0.5], ["Al", "3c", 0, 0.5, 0.5]], "relaxed_in": "r²SCAN", "starting_structure": "a calculated one from the Alexandria database"}, "values": {"plasma_frequency_eV": 1.3, "rms_fermi_velocity_1e5_m_per_s": 4.18, "resistivity_times_mean_free_path_1e-16_ohm_m2": 124}, "ground_state": {"method": "r²SCAN", "program": "dft", "energy_above_hull_meV_per_atom": 139, "magnetic_order": "antiferromagnetic"}, "notes_on_the_results": {"notes": ["On their own k-mesh, these sums have 0.078 states per eV and atom at the Fermi level.", "In this method it has few carriers, whose number rests on a slight overlap of the bands, so these figures are only rough."]}, "run_times": {"this_property": ["r²SCAN single point with band energies (10 atoms, 432 k-points, bands at 20 k-points, spin-polarised): 11 s on 4 vCPUs (AMD EPYC).", "r²SCAN single point with band energies, 8 runs (10 atoms, 432 k-points, spin-polarised): from 9 s (bands at 45 k-points) to 22 s (bands at 560 k-points) on 16 vCPUs (AMD EPYC), summing to 1.9 min.", "BoltzTraP2, band interpolation and Boltzmann transport, 5 runs (10 atoms): from 3 s (4 bands, 20 irreducible k-points) to 9 s (4 bands, 560 irreducible k-points) on 4 vCPUs (AMD EPYC), summing to 25 s.", "Together these used 33 vCPU-minutes."]}}